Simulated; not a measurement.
{"formula": "Ag3FeCl2F6", "space_group": "C2/m", "property": "magnetic ground state among collinear orders", "method": {"name": "r²SCAN+U (U = 2.5 eV on Fe)", "program": "dft", "known_error": "On oxides and halides with a U in our tests, it told rightly whether a magnet has a net moment or is an antiferromagnet in 158 of 184, missed measured ordered moments by 0.3 μB on average, and gave an order to 10 of 11 that really have none. Its competing phases and elements may have used any of our builds. Put on one zero, their energies agreed within 0.13 meV per atom in nine of ten, but about one magnetic run in fifty ended in another state."}, "notes": ["The moments are spins alone, and a site's is that within a sphere whose radius is about 0.4 of its atom's shortest bond.", "A label such as Ag1 counts that element's sites, in the structure's order.", "The polarisation is averaged over about 0.1 eV.", "Moments that are too large can reverse the polarisation's sign, as they do in iron."], "caution": "Some of these results are doubtful; see the notes after them.", "values": {"magnetic_order": "ferrimagnetic", "kind_of_order_is_decided_in_this_method": false, "net_moment_μB_per_formula_unit": 3.1, "magnetisation_T": 0.19, "site_moments_μB": {"Ag1": -0.21, "Ag2": -0.38, "Fe": 4.02, "Cl": -0.22, "F1": 0.09}, "spin_polarisation_at_fermi_level_percent": 38, "list_of_orders": [{"order": "spins opposed in none of the Fe–Fe pairs at 4.93 Å and all at 6.87 Å (0.2 μB on Ag)", "energy_meV_per_magnetic_atom": -15.8}, {"order": "spins opposed in none of the Fe–Fe pairs at 4.93 Å and all at 6.87 Å", "energy_meV_per_magnetic_atom": -10.8}, {"order": "spins opposed in all of the Fe–Fe pairs at 4.93 Å and none at 6.87 Å (0.2 μB on only 2/3 of the Ag)", "energy_meV_per_magnetic_atom": -6.7}, {"order": "parallel spins on Fe with Ag1 opposed", "energy_meV_per_magnetic_atom": -5.9}, {"order": "parallel spins (0.2 μB on Ag)", "energy_meV_per_magnetic_atom": 0}]}, "structure": {"cell": {"a": 11.95, "b": 6.465, "c": 5.017, "beta": 94.7}, "sites": [["Ag", "2a", 0, 0, 0], ["Ag", "4f", 0.25, 0.25, 0.5], ["Fe", "2d", 0, 0.5, 0.5], ["Cl", "4i", 0.1846, 0, 0.8146], ["F", "4i", 0.3678, 0, 0.2668], ["F", "8j", 0.0744, 0.2783, 0.3042]], "relaxed_in": "r²SCAN+U (U = 2.5 eV on Fe)", "starting_structure": "a calculated one from the Alexandria database"}, "ground_state": {"method": "r²SCAN+U", "program": "dft", "energy_above_hull_meV_per_atom": 57}, "notes_on_the_results": {"notes": ["By their coarse meshes of k-points, the list's energies can be several meV off.", "The magnetic order is undecided, since the runs disagree on how the lowest states rank. The values are for one of them.", "This is the lowest state found from 13 collinear starts. The list's distances and energies, per Fe, are from rougher runs with fewer k-points, on the structure relaxed from parallel spins. With the two compared states relaxed and with the full k-points, the lowest of them no longer lies lower. The list leaves out further states, from +1.3 up.", "The electrons with a U may settle in several states, and this is the lowest that a search found in this cell.", "It isn't a half-metal: the minority spin has a gap of 2.42 eV, but the Fermi level lies 0.13 eV below it.", "The crystal comes out as a metal with its U, which suits insulators: a U favours moments, and an order of charges or orbitals that would open a gap can be missed."]}}